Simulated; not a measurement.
{"fragment": "C2H2", "formula": "C2H2", "face": "C49-TiSi₂(021)", "about": "Part of a network of reactions for the thermal atomic layer deposition of TiSi2 on itself. The slab was cut from the crystal at rev-vdW-DF2's lattice (a = 3.537, b = 13.585, c = 3.572 Å), and is 8.6 Å thick, with its lowest 56% of atoms held and Si outermost. In rev-vdW-DF2 it had the lowest surface energy, by only 0.1%, of 34 endings of 9 low-index faces that aren't polar, each in its smallest cell, at chemical potentials midway between those of the film's equilibria with its two neighbouring solids. In rev-vdW-DF2's tests of this slab with Cl, CO and an adatom, a finer k-mesh than the energies' moved an energy of adsorption by up to 0.010 eV (0.7%), a wider cell (where the site was the same) by 0.01 eV (0.8%), and more held layers by 0.04 eV (3.3%), where the percentages are of those energies' mean size. By rev-vdW-DF2's static energies this ending would take up more Si even at the film's Si-poor limit, so a lone fragment here binds to a face that would probably be partly covered. The solid TiSi2 of a cycle's reactions is the usual form, against which this one's static energy is -0.015 eV an atom in rev-vdW-DF2. The film is taken to be this form of the crystal, though it may grow in another, or be amorphous.", "method": "Plane-wave PAW DFT. rev-vdW-DF2 made the structures and vibrations, from starts that learned potentials proposed, and r²SCAN+rVV10, optB88-vdW and RPBE are single points on those structures. optB88-vdW is close kin to rev-vdW-DF2, so their agreement shows little, and RPBE has no dispersion, so it binds large fragments too weakly. A star marks what is adsorbed. Each fragment is alone in its cell on a clean face, where a film that grows is crowded and rough. Energies are electronic, with no zero-point energy unless they say so. The slab is Ti30Si60, with its lowest 50 atoms held, in a cell of 1.36 nm² by 25 Å, with a dipole correction. Its k-mesh is 2×2 shifted for structures and 3×3 for energies, which are extrapolated from a Gaussian smearing of 0.2 eV. Each energy had a search for lower electronic states. rev-vdW-DF2's also tested for a magnet, and the other methods have spin only where it found one. Free molecules and solids were relaxed in rev-vdW-DF2 too, in cells and meshes of their own, and each method has one cutoff for them and the slab. Atoms count as bonded within 1.22 times the sum of their covalent radii plus 0.1 Å, and hollows of different stacking aren't told apart. Wavenumbers are with the slab held still, so by the reduced mass the stretch of a bond to one of its atoms is too low, by up to about half where that atom is much the lighter.", "search": "The learned potential PET-MAD relaxed 40 starts, which were made by docking it at random sites. It then tried 16 changes to the lowest. Another learned potential relaxed 96 more starts. DFT relaxed 5 of the proposed structures.", "known_errors": ["Against 9 binding energies of H, O and small molecules on Ru, Rh and Ir, derived from measurements, the mean absolute error was 0.33 eV (29% of the mean size) in rev-vdW-DF2, 0.49 (43%) in r²SCAN+rVV10, 0.33 (29%) in optB88-vdW and 0.29 (25%) in RPBE. In rev-vdW-DF2, all of them were too strong. RPBE's error is mostly that of NH₃ and two alkanes, which it binds too weakly or not at all. In rev-vdW-DF2, 7 differences between them of over 0.2 eV (0.61 on average) were 25% off, and 100% had the right sign. So rev-vdW-DF2 missed our pass mark (0.2 eV and 25%, with differences under 50% off and 85% right in sign). Trends between faces are barely tested. No measured case had a halogen, a precursor or a large ligand, or was on Mo or a compound.", "A random 75 early fragments were searched again, about three times as hard and from another seed. In rev-vdW-DF2 that found a state over 0.1 eV lower (3% of a mean formation energy) in 6 of them, by at most 0.8 eV. The larger ones among them had had about 50 to 65 starts on PET-MAD, where later ones have 112."], "adsorption_energy_eV": {"reaction": "C2H2(g) → C2H2*", "rev-vdW-DF2": -2.42, "r²SCAN+rVV10": -2.62, "optB88-vdW": -2.34, "RPBE": -1.76, "range": "0.86 eV, 38% of their mean size (0.28 eV without RPBE)", "signs": "agree"}, "formation_energy_eV": {"reaction": "2 CH4(g) → C2H2* + 3 H2(g)", "rev-vdW-DF2": 2.09, "r²SCAN+rVV10": 2.29, "optB88-vdW": 2.09, "RPBE": 2.77, "range": "0.68 eV, 29% of their mean size (0.20 eV without RPBE)", "signs": "agree"}, "desorption": {"about": "Whole, by detailed balance with an ideal gas, assuming that every collision sticks with no barrier, on 15 sites a nm². It may react sooner. The adsorbate's atoms vibrate harmonically on a rigid slab, with imaginary modes and those under 50 cm⁻¹ raised to that, which understates the entropy of what is loosely bound.", "°C": [200, 300, 400], "rev-vdW-DF2_zero_point_change_on_adsorbing_eV": 0.11, "free_energy_of_adsorption_at_10_Pa_eV": {"rev-vdW-DF2": [-1.12, -0.86, -0.6], "r²SCAN+rVV10": [-1.33, -1.06, -0.8], "optB88-vdW": [-1.04, -0.78, -0.52], "RPBE": [-0.47, -0.2, 0.06]}, "log10_rate_constant_per_s": {"rev-vdW-DF2": [-7.8, -3.4, -0.4], "r²SCAN+rVV10": [-9.9, -5.2, -1.9], "optB88-vdW": [-6.9, -2.7, 0.2], "RPBE": [-0.8, 2.4, 4.5], "range": [9.1, 7.6, 6.4], "range_without_RPBE": [3.0, 2.5, 2.1]}}, "in_rev-vdW-DF2": {"bonded": "C to 1 Si and 1 Ti (×2)", "bonds_to_the_slab_Å": {"C1–Si(s)": [1.87], "C1–Ti(s)": [2.48], "C3–Si(s)": [1.87], "C3–Ti(s)": [2.46]}, "own_bonds_Å": {"C1–H2": 1.1, "C1–C3": 1.39, "C3–H4": 1.1}, "bader_charge_e": -1.55, "bader_charges_e": {"C1": -0.83, "H2": 0.05, "C3": -0.82, "H4": 0.05}, "work_function_eV": {"clean": 4.95, "with_it": 4.74}, "d_band_centre_of_the_bonded_atoms_when_clean_eV": 1.01, "largest_move_of_a_slab_atom_Å": 0.14, "wavenumbers_cm-1": "211 364 366 481 603 733 882 1037 1205 1314 2983 3000", "poses_and_their_eV_above_it_on_the_structures_mesh": [["C to 1 Si and 1 Ti (×2)", 0.0], ["C to 1 Si and 1 Ti (×2)", 0.06], ["C to 1 Si and 1 Ti (×2)", 0.11], ["C to 1 Si and 2 Ti; C to 1 Si and 1 Ti", 0.19], ["C to 1 Si and 1 Ti (×2)", 0.48]], "structure_Å": "C1 0.00 0.00 1.11; H2 -0.76 0.06 1.91; C3 0.86 1.07 0.93; H4 0.76 1.96 1.56; Ti(s) -0.35 0.83 -1.20; Si(s) 0.02 -1.59 0.12; Si(s) 2.24 0.98 -0.34"}, "run_times": ["a search for a fragment's poses with the learned potential PET-MAD (94 atoms): 166 s on 16 vCPUs (AMD EPYC).", "relaxations with a learned potential, and not DFT (94 atoms): 15 s on one shared H100.", "rev-vdW-DF2 relaxation of a slab, 6 runs (90 to 94 atoms): 52 to 301 s each on 16 vCPUs (AMD EPYC, Intel Xeon).", "rev-vdW-DF2 single point on a slab, with a search for lower electronic states, 3 runs (90 to 94 atoms): 31 to 392 s each on 16 vCPUs (AMD EPYC, Intel Xeon).", "r²SCAN+rVV10 single point on a slab, with a search for lower electronic states, 2 runs (90 to 94 atoms): 119 to 234 s each on 16 vCPUs (AMD EPYC).", "optB88-vdW single point on a slab, with a search for lower electronic states, 2 runs (90 to 94 atoms): 33 to 48 s each on 16 vCPUs (AMD EPYC).", "RPBE single point on a slab, with a search for lower electronic states, 2 runs (90 to 94 atoms): 36 to 44 s each on 16 vCPUs (AMD EPYC).", "rev-vdW-DF2 force constants of an adsorbate by finite differences in the DFT code (94 atoms): 578 s on 16 vCPUs (Intel Xeon)."]}